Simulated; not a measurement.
{"formula": "LaNiRhGa", "space_group": "R3m", "property": "orbital make-up of the electronic states", "method": {"name": "r²SCAN, with Löwdin's projections of the states", "program": "our DFT code", "known_error": "In our tests on 61 crystals, our DFT code and VASP agreed within 0.05 eV on a centre and 1 point on a share nine times in ten, but another choice of orbitals often changes a share by 10 to 60% of itself, and typically moves a centre by 0.1 eV, or by 0.3 for an early metal's d and 0.7 for a metal's p."}, "notes": ["Our DFT code projects the states on free atoms' orbitals, made orthogonal by Löwdin's method, and our own script averages over energy, so counts and shares are approximate.", "A shell's centre is the mean energy of the middle 80% of its filled states, over all its element's atoms, and its marks are the means around their 10% and 90% points. Its count includes its share of the bonds, so a formally empty shell has one too.", "Energies are from the Fermi level, and states are counted down to −12 eV, or −17 for La 5d, Ga 4s and Ga 4p. A shell may have gaps between its marks, so its centre is a mean and needn't be a level. Weight in a distant band can pull a mark far out, and the centre too.", "Densities of states are of both spins, and are converged to about 5%, except beside narrow peaks and in dips. Those at the Fermi level are averaged over about 0.1 eV, so beside a steep edge they take in its tail.", "The rest of the states lies in shells that aren't named, such as most elements' outer s, or in no orbital, as between the atoms. Most metals' empty p shells aren't projected on, so their neighbours' counts and shares take in part of that weight.", "The d shell of La is wide enough to take in part of the neighbours' states, so its weight in the filled states and at the Fermi level can be too high.", "The f shell of La is empty in the free atom, so its count is mixed in from other states, and its weight in the filled states and at the Fermi level depends much on the projection."], "values": {"filled_shells": {"La 5d": {"electrons_per_atom": 2.1, "centre_eV": -2.45, "lower_mark_eV": -5.9, "upper_mark_eV": -0.5}, "La 4f": {"electrons_per_atom": 0.2, "centre_eV": -1.85, "lower_mark_eV": -3.8, "upper_mark_eV": -0.5}, "Ni 3d": {"electrons_per_atom": 8.9, "centre_eV": -1.75, "lower_mark_eV": -3.2, "upper_mark_eV": -0.9}, "Rh 4d": {"electrons_per_atom": 8.4, "centre_eV": -2.55, "lower_mark_eV": -4.2, "upper_mark_eV": -1.0}, "Ga 4s": {"electrons_per_atom": 1.2, "centre_eV": -7.17, "lower_mark_eV": -8.1, "upper_mark_eV": -3.3}, "Ga 4p": {"electrons_per_atom": 2.2, "centre_eV": -2.97, "lower_mark_eV": -4.8, "upper_mark_eV": -0.6}}, "states_at_the_fermi_level_per_eV_per_atom": 0.51, "mean_states_per_eV_per_atom_in_ranges_from_the_fermi_level": {"−1.5 to 0 eV": 1.2, "−0.3 to 0 eV": 0.42, "0 to 0.3 eV": 0.55, "0 to 1.5 eV": 0.71}, "shares_at_the_fermi_level_percent": {"La 5d": 24, "Ni 3d": 22, "Ga 4p": 18, "Rh 4d": 17, "La 4f": 3, "Ga 4s": 1, "the rest": 14}, "states_at_the_fermi_level_per_eV_per_atom_of_its_element": {"La 5d": 0.5, "La 4f": 0.064, "Ni 3d": 0.45, "Rh 4d": 0.35, "Ga 4s": 0.03, "Ga 4p": 0.38}}, "structure": {"cell": {"a": 4.262, "c": 14.633}, "sites": [["La", "3a", 0, 0, 0], ["Ni", "3a", 0, 0, 0.1937], ["Rh", "3a", 0, 0, 0.7971], ["Ga", "3a", 0, 0, 0.498]], "relaxed_in": "r²SCAN", "starting_structure": "a calculated one from the Alexandria database"}, "ground_state": {"method": "r²SCAN", "program": "our DFT code", "energy_above_hull_meV_per_atom": 49, "magnetic_order": "none"}, "notes_on_the_results": {"notes": ["Within 1.5 eV of the Fermi level the density of states, per eV and atom and averaged over about 0.1 eV, is highest (2.75) at −1.00 eV. It stays above half of that from −1.68 to −0.83 eV, which reaches beyond those 1.5 eV. Within 1.5 eV of the Fermi level it is lowest (0.38) at −0.25 eV."]}, "run_times": {"this_property": ["Our DFT code, r²SCAN single point with density of states (4 atoms, 10×10×10 k-mesh, 18×18×18 k-mesh for the density of states): 69 s on 4 vCPUs (AMD EPYC)."]}}